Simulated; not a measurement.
{"property": "hyperfine couplings of a paramagnetic defect, as ESR and ENDOR would see them", "host": "wurtzite AlN", "formula": "AlN", "defect": "Zn on a site of Al next to Zr on a site of Al", "symbol": "Zn_Al–Zr_Al", "charge": 1, "spin_S": "1/2", "method": "Every coupling is calculated by DFT, and not measured, in the plane-wave PAW program VASP 6.6.1 (a patched build), with the tensors as in Szász, Hornos, Marsman and Gali (Phys. Rev. B 88, 075202). Each is under its method's name: the screened hybrid HSE06; DD-PBE0, an unscreened hybrid with a share of 1/ε∞ = 0.236 of exact exchange (with ε∞ from r²SCAN in our DFT code); the meta-GGA r²SCAN; or the GGA PBEsol. With less exact exchange a trapped carrier tends to spread further. The cell has 160 sites, on r²SCAN's lattice from our DFT code, with the Γ point alone, a cutoff of 400 eV and the PAW files Al_GW, N, Zn_GW and Zr_sv_GW. The starting structure and the spin came from an earlier search over sites, shapes and spins, in r²SCAN and HSE06 in our DFT code. HSE06 relaxed it at that spin, aiming at forces under 0.05 eV/Å. Each method was then made self-consistent at that one structure and spin, from HSE06's orbitals. To show the one k-point's error, which is probably smaller in the hybrids, PBEsol was also run on a 2×2×2 Monkhorst–Pack mesh. The contact term includes VASP's perturbative term for the core's polarisation at N, which VASP finds with a GGA's potential in every method. It leaves out the frozen core's polarisation at Al, Zn and Zr. The calculation is scalar-relativistic, with no spin–orbit coupling, and so has no g shift and no orbital term. It has no vibrations either. Nuclear spins, moments and abundances are from EasySpin's table, after Stone (IAEA INDC(NDS)-0658 and 0650). For Zn the quadrupole moment is from Stone's later table (INDC(NDS)-0833).", "lab_check": "For nuclei other than transition-metal guests' own, the method passed its check against 73 measured couplings of 45 centres: HSE06's median error in a coupling's size was 7%, with 65 within 30%. DD-PBE0's was 7%, r²SCAN's 10% and PBEsol's 19%. HSE06's median error in 16 measured quadrupole couplings' sizes was 8%, and 58 of 71 centres had the point group of their source's model. Signs weren't checked, and many of the measured values were read from abstracts or from others' tables. Another 8 measured centres have no finished calculation.", "known_error": "In tests in HSE06 on a few centres, the largest coupling of the atom with the most spin changed by up to 7% in a cell twice as large (5 centres, in SiC, AlN, Si₃N₄ and HfO₂), by up to 3% with a higher cutoff and finer grids (9 centres), and by under 1% when relaxed further (10). In the first two of those tests, weaker couplings changed by up to 11% and 6%. All of those were at the Γ point. For five more centres in smaller cells of InGaZnO₄, In₂O₃ and ZnO, three of them at a mean-value point, the higher cutoff and finer grids changed none by over 4%. In narrower gaps the spin reaches further, and the errors are larger: for Se⁺ in Si, in PBEsol, 512 sites on a mesh changed the nearest Si's coupling by about 20%, and a weaker one by over a factor of two. Each PAW file was tested on a few small radicals or free ions, against all-electron X2C in PySCF in the same functional, with the coupling's operator by our own code. Each isotope below has VASP's error in a for the worst test with s-like spin, and for the worst with pure p or d spin, whose a comes from polarisation alone, where there was such a test. Those errors are percentages of the all-electron HSE06 value, and a positive one lies on the side away from zero. With p or d spin, much of r²SCAN's and PBEsol's difference from HSE06 in a is this error in the core's treatment, so b and the atoms' spins compare the functionals more fairly. The field gradients weren't tested in that way. Quadrupole couplings of B, Zn, Ga, Ge and In may be somewhat off. Searching 61 defects again, with three times the random moves, found a lower state at 7 of their 183 stable charges (4%).", "definitions": "Couplings are for H = S·A·I, with the state's whole spin S, and include the sign of the isotope's magnetic moment. The isotropic part a is the contact term. The axial part b is half of the dipolar principal value of largest size, so an axial tensor has a + 2b along its axis and a − b across it. At g = 2, 28.0 MHz splits a line by 1 mT. Vzz is the electric field gradient's principal value of largest size, and η is |Vxx − Vyy|/|Vzz|. In the methods other than HSE06, b and Vzz are from the principal values whose axes lie nearest to HSE06's. An atom's spin is the net spin, in electrons, of all the space that is nearer to it than to any other atom, so a vacancy's is shared among its neighbours. The parts by angular momentum are those within its PAW sphere, which misses much of a diffuse orbital and can take in some of a neighbour's. Places are in Å from the defect's middle. They and the axes are in the Cartesian frame of the primitive cell below. A small v is a vacancy.", "notes": ["The a of Zn is rough here, as it leaves out the core's polarisation. VASP's term for that is 14% of it in PBEsol.", "The quadrupole coupling of Al may be somewhat too small, through its PAW file.", "A small a of Zr is rough, and wasn't used in finding the point group. The couplings were calculated with VASP's fine grid doubled. "], "structure_in_HSE06": {"in_words": "One Zn lies on a 4-fold site of Al, with 4 N at 1.96 to 2.18 Å. One Zr lies on a 4-fold site of Al, with 5 N at 2.03 to 2.93 Å. Those two atoms are 3.08 Å apart.", "atoms_as_element_x_y_z_spin": ["Zn 0.80 0.46 1.23 0.05", "Zr -0.80 -0.46 -1.23 0.00", "N 2.41 -0.52 0.72 0.06", "N 0.76 2.36 0.72 0.06", "N -0.89 -0.52 0.81 0.04", "N -2.49 0.52 -1.81 0.00", "N -0.80 -2.42 -1.81 0.00", "N 0.90 0.52 -1.79 0.01", "N 0.76 0.44 3.41 0.61"]}, "spin_on_all_atoms_by_element": {"HSE06": {"Al": 0.0, "N": 0.95, "Zn": 0.05, "Zr": 0.0}, "DD-PBE0": {"Al": 0.0, "N": 0.95, "Zn": 0.05, "Zr": 0.0}, "r²SCAN": {"Al": 0.0, "N": 0.94, "Zn": 0.06, "Zr": 0.0}, "PBEsol": {"Al": 0.02, "N": 0.91, "Zn": 0.06, "Zr": 0.01}, "PBEsol on the mesh": {"Al": 0.02, "N": 0.91, "Zn": 0.06, "Zr": 0.01}}, "isotopes": {"⁶⁷Zn": {"I": "5/2", "γ/2π_MHz/T": 2.669, "Q_barn": 0.122, "natural_abundance_percent": 4.1, "tests_on_radicals": {"with s-like spin": {"all_electron_a_in_HSE06_MHz": 577, "VASP's_error_percent": {"HSE06": -2, "r²SCAN": -1, "PBEsol": 0}}, "VASP's_error_in_b_in_HSE06_percent": 3}}, "⁹¹Zr": {"I": "5/2", "γ/2π_MHz/T": -3.975, "Q_barn": -0.176, "natural_abundance_percent": 11.22, "tests_on_radicals": {"with pure d spin": {"all_electron_a_in_HSE06_MHz": 241, "VASP's_error_percent": {"HSE06": 16, "r²SCAN": 58}}, "with s-like spin": {"all_electron_a_in_HSE06_MHz": -255, "VASP's_error_percent": {"HSE06": -12, "r²SCAN": -9, "PBEsol": -10}}, "VASP's_error_in_b_in_HSE06_percent": 0}}, "¹⁴N": {"I": "1", "γ/2π_MHz/T": 3.078, "Q_barn": 0.02044, "natural_abundance_percent": 99.632, "tests_on_radicals": {"with s-like spin": {"all_electron_a_in_HSE06_MHz": 127, "VASP's_error_percent": {"HSE06": 2, "r²SCAN": 13, "PBEsol": 5}}, "with pure p spin": {"all_electron_a_in_HSE06_MHz": 26.2, "VASP's_error_percent": {"HSE06": 6, "r²SCAN": 67, "PBEsol": 22}}, "VASP's_error_in_b_in_HSE06_percent": 3}}, "²⁷Al": {"I": "5/2", "γ/2π_MHz/T": 11.103, "Q_barn": 0.1466, "natural_abundance_percent": 100.0, "tests_on_radicals": {"with s-like spin": {"all_electron_a_in_HSE06_MHz": 640, "VASP's_error_percent": {"HSE06": -1, "r²SCAN": -5, "PBEsol": 0}}, "with pure p spin": {"all_electron_a_in_HSE06_MHz": -118, "VASP's_error_percent": {"HSE06": 4, "r²SCAN": 11, "PBEsol": -4}}, "VASP's_error_in_b_in_HSE06_percent": 0}}}, "about_the_shells": "No symmetry was imposed on the runs. The approximate point group has those of the crystal's operations that keep the nearby atoms within 0.07 Å (0.2 Å in a flexible network, if its bonds match), and the main spins and their couplings within 15%, in HSE06 or on a mesh if one was run. Spins and tensors are averaged over it, since the supercell and its k-point often have less symmetry than the defect. Where they split like nuclei by more than that, the group found is too low. A shell is the nuclei of one element that lie about as far from the defect's middle and whose principal values match within about 5% of the largest, by symmetry or by chance. Its values are their mean, and its place, neighbours and axis are those of one of them. Only the defect's own atoms, those with the most spin and the most strongly coupled are given, and none that lies nearly as close to the defect's image in the next cell. The values are for one frozen structure, whose spin can be gathered on fewer atoms than ESR finds. A real centre that hops or tunnels between like distortions shows their average, and one on another of the host's sites may differ.", "approximate_point_group": "Cs", "shells": [{"nucleus": "⁶⁷Zn", "count": 1, "role": "the defect's own", "place_Å": "0.80 0.46 1.23", "from_the_nearest_atom_with_the_most_spin_Å": 2.18, "neighbours": "4 N at 1.96 to 2.18 Å", "spin_on_each_atom": {"HSE06": 0.05, "DD-PBE0": 0.051, "r²SCAN": 0.057, "PBEsol": 0.06, "PBEsol on the mesh": 0.063}, "spin_in_its_sphere_in_HSE06": {"s": -0.012, "p": 0.021, "d": 0.043}, "isotropic_a_MHz": {"HSE06": -54.7, "DD-PBE0": -54.5, "r²SCAN": -47.7, "PBEsol": -20.1, "PBEsol on the mesh": -21.4}, "axial_b_MHz": {"HSE06": 9.35, "DD-PBE0": 9.41, "r²SCAN": 9.44, "PBEsol": 8.35, "PBEsol on the mesh": 8.79}, "principal_values_in_HSE06_MHz": [-65.4, -62.8, -36.1], "axis_of_b_in_HSE06": "-0.05 -0.03 1.00", "quadrupole_coupling_eQVzz/h_MHz": {"HSE06": 39.7, "DD-PBE0": 39.8, "r²SCAN": 38.1, "PBEsol": 33.5, "PBEsol on the mesh": 34.6}, "η_in_HSE06": 0.25}, {"nucleus": "⁹¹Zr", "count": 1, "role": "the defect's own", "place_Å": "-0.80 -0.46 -1.23", "from_the_nearest_atom_with_the_most_spin_Å": 4.98, "neighbours": "5 N at 2.03 to 2.93 Å", "spin_on_each_atom": {"HSE06": 0.004, "DD-PBE0": 0.004, "r²SCAN": 0.004, "PBEsol": 0.006, "PBEsol on the mesh": 0.005}, "spin_in_its_sphere_in_HSE06": {"s": 0.001, "p": 0.001, "d": 0.002}, "isotropic_a_MHz": {"HSE06": -9.67, "DD-PBE0": -9.8, "r²SCAN": -11.3, "PBEsol": -12.5, "PBEsol on the mesh": -15.5}, "axial_b_MHz": {"HSE06": -1.22, "DD-PBE0": -1.23, "r²SCAN": -1.31, "PBEsol": -1.28, "PBEsol on the mesh": -1.4}, "principal_values_in_HSE06_MHz": [-12.1, -8.5, -8.4], "axis_of_b_in_HSE06": "-0.44 -0.25 0.86", "quadrupole_coupling_eQVzz/h_MHz": {"HSE06": -15.1, "DD-PBE0": -15.1, "r²SCAN": -14.8, "PBEsol": -15.4, "PBEsol on the mesh": -15.3}, "η_in_HSE06": 0.48}, {"nucleus": "¹⁴N", "count": 1, "role": "the one with the most spin in HSE06", "place_Å": "0.76 0.44 3.41", "neighbours": "3 Al at 1.90 Å and 1 Zn at 2.18 Å", "spin_on_each_atom": {"HSE06": 0.609, "DD-PBE0": 0.606, "r²SCAN": 0.523, "PBEsol": 0.397, "PBEsol on the mesh": 0.419}, "spin_in_its_sphere_in_HSE06": {"s": 0.014, "p": 0.404}, "isotropic_a_MHz": {"HSE06": 16.7, "DD-PBE0": 16.0, "r²SCAN": 31.3, "PBEsol": 10.2, "PBEsol on the mesh": 10.6}, "core's_part_of_a_in_HSE06_MHz": -29.1, "axial_b_MHz": {"HSE06": 29.2, "DD-PBE0": 29.1, "r²SCAN": 25.8, "PBEsol": 18.8, "PBEsol on the mesh": 19.9}, "principal_values_in_HSE06_MHz": [75.2, -12.5, -12.5], "axis_of_b_in_HSE06": "-0.01 0.00 1.00", "quadrupole_coupling_eQVzz/h_MHz": {"HSE06": 5.44, "DD-PBE0": 5.43, "r²SCAN": 4.77, "PBEsol": 3.78, "PBEsol on the mesh": 3.95}, "η_in_HSE06": 0.0}, {"nucleus": "²⁷Al", "count": 1, "place_Å": "-0.85 -0.49 3.82", "from_the_nearest_atom_with_the_most_spin_Å": 1.9, "neighbours": "4 N at 1.87 to 1.90 Å", "spin_on_each_atom": {"HSE06": -0.002, "DD-PBE0": -0.002, "r²SCAN": -0.003, "PBEsol": 0.001, "PBEsol on the mesh": 0.001}, "spin_in_its_sphere_in_HSE06": {"s": -0.003, "p": -0.004, "d": 0.003}, "isotropic_a_MHz": {"HSE06": -24.4, "DD-PBE0": -24.2, "r²SCAN": -21.8, "PBEsol": -15.6, "PBEsol on the mesh": -16.2}, "axial_b_MHz": {"HSE06": 1.06, "DD-PBE0": 1.06, "r²SCAN": 0.78, "PBEsol": 0.69, "PBEsol on the mesh": 0.75}, "principal_values_in_HSE06_MHz": [-25.8, -25.1, -22.3], "axis_of_b_in_HSE06": "0.85 0.49 -0.17", "quadrupole_coupling_eQVzz/h_MHz": {"HSE06": 4.66, "DD-PBE0": 4.65, "r²SCAN": 4.25, "PBEsol": 4.04, "PBEsol on the mesh": 4.06}, "η_in_HSE06": 0.47}, {"nucleus": "²⁷Al", "count": 2, "place_Å": "2.36 -0.49 3.82", "from_the_nearest_atom_with_the_most_spin_Å": 1.9, "neighbours": "4 N at 1.87 to 1.90 Å", "spin_on_each_atom": {"HSE06": -0.003, "DD-PBE0": -0.003, "r²SCAN": -0.003, "PBEsol": 0.0, "PBEsol on the mesh": 0.0}, "spin_in_its_sphere_in_HSE06": {"s": -0.003, "p": -0.004, "d": 0.003}, "isotropic_a_MHz": {"HSE06": -24.1, "DD-PBE0": -23.8, "r²SCAN": -21.4, "PBEsol": -15.4, "PBEsol on the mesh": -15.9}, "axial_b_MHz": {"HSE06": 1.0, "DD-PBE0": 0.99, "r²SCAN": 0.68, "PBEsol": 0.54, "PBEsol on the mesh": 0.61}, "principal_values_in_HSE06_MHz": [-25.4, -24.7, -22.1], "axis_of_b_in_HSE06": "0.85 -0.49 0.20", "quadrupole_coupling_eQVzz/h_MHz": {"HSE06": 4.91, "DD-PBE0": 4.91, "r²SCAN": 4.46, "PBEsol": 4.19, "PBEsol on the mesh": 4.25}, "η_in_HSE06": 0.43}, {"nucleus": "¹⁴N", "count": 2, "place_Å": "2.41 -0.52 0.72", "from_the_nearest_atom_with_the_most_spin_Å": 3.3, "neighbours": "3 Al at 1.85 to 1.88 Å and 1 Zn at 1.96 Å", "spin_on_each_atom": {"HSE06": 0.055, "DD-PBE0": 0.056, "r²SCAN": 0.062, "PBEsol": 0.063, "PBEsol on the mesh": 0.064}, "spin_in_its_sphere_in_HSE06": {"s": 0.002, "p": 0.04}, "isotropic_a_MHz": {"HSE06": 2.24, "DD-PBE0": 2.16, "r²SCAN": 3.54, "PBEsol": 1.55, "PBEsol on the mesh": 1.61}, "core's_part_of_a_in_HSE06_MHz": -2.9, "axial_b_MHz": {"HSE06": 3.01, "DD-PBE0": 3.02, "r²SCAN": 3.33, "PBEsol": 3.19, "PBEsol on the mesh": 3.23}, "principal_values_in_HSE06_MHz": [8.27, -0.8, -0.74], "axis_of_b_in_HSE06": "-0.56 0.29 0.78", "quadrupole_coupling_eQVzz/h_MHz": {"HSE06": 1.05, "DD-PBE0": 1.06, "r²SCAN": 1.11, "PBEsol": 1.07, "PBEsol on the mesh": 1.1}, "η_in_HSE06": 0.4}, {"nucleus": "¹⁴N", "count": 1, "place_Å": "-0.80 -0.46 5.71", "from_the_nearest_atom_with_the_most_spin_Å": 2.92, "neighbours": "4 Al at 1.89 to 1.90 Å", "spin_on_each_atom": {"HSE06": 0.046, "DD-PBE0": 0.046, "r²SCAN": 0.05, "PBEsol": 0.052, "PBEsol on the mesh": 0.052}, "spin_in_its_sphere_in_HSE06": {"s": 0.002, "p": 0.034}, "isotropic_a_MHz": {"HSE06": 2.63, "DD-PBE0": 2.57, "r²SCAN": 3.62, "PBEsol": 1.75, "PBEsol on the mesh": 1.49}, "core's_part_of_a_in_HSE06_MHz": -2.51, "axial_b_MHz": {"HSE06": 2.63, "DD-PBE0": 2.63, "r²SCAN": 2.81, "PBEsol": 2.72, "PBEsol on the mesh": 2.75}, "principal_values_in_HSE06_MHz": [7.89, 0.02, -0.01], "axis_of_b_in_HSE06": "-0.47 -0.27 0.84", "quadrupole_coupling_eQVzz/h_MHz": {"HSE06": 0.31, "DD-PBE0": 0.31, "r²SCAN": 0.32, "PBEsol": 0.33, "PBEsol on the mesh": 0.31}, "η_in_HSE06": 0.04}, {"nucleus": "¹⁴N", "count": 2, "place_Å": "2.31 -0.45 5.71", "from_the_nearest_atom_with_the_most_spin_Å": 2.92, "neighbours": "4 Al at 1.89 Å", "spin_on_each_atom": {"HSE06": 0.046, "DD-PBE0": 0.046, "r²SCAN": 0.049, "PBEsol": 0.049, "PBEsol on the mesh": 0.051}, "spin_in_its_sphere_in_HSE06": {"s": 0.002, "p": 0.034}, "isotropic_a_MHz": {"HSE06": 2.63, "DD-PBE0": 2.56, "r²SCAN": 3.53, "PBEsol": 1.69, "PBEsol on the mesh": 1.44}, "core's_part_of_a_in_HSE06_MHz": -2.48, "axial_b_MHz": {"HSE06": 2.6, "DD-PBE0": 2.6, "r²SCAN": 2.74, "PBEsol": 2.6, "PBEsol on the mesh": 2.66}, "principal_values_in_HSE06_MHz": [7.84, 0.05, 0.01], "axis_of_b_in_HSE06": "0.46 -0.27 0.85", "quadrupole_coupling_eQVzz/h_MHz": {"HSE06": 0.29, "DD-PBE0": 0.29, "r²SCAN": 0.29, "PBEsol": 0.31, "PBEsol on the mesh": 0.28}, "η_in_HSE06": 0.22}], "agreement_between_methods": {"about": "Each is against HSE06. The overlap is 1 − Σ|s − s′|/Σ(|s| + |s′|) over all atoms, and is 1 where their spins are the same. The counts and the mean are over the shells above that have a principal value of 5 MHz or more in HSE06, and the mean is of the changes' sizes, in the principal value whose axis lies nearest to that of HSE06's largest. DD-PBE0 has nearly HSE06's share of exact exchange in this host, so their agreement is little test.", "DD-PBE0": {"overlap_of_the_atoms'_spins": 1.0, "shells_with_the_same_sign_of_a": "8 of 8", "same_strongest_shell": true, "mean_change_in_the_largest_principal_value_percent": 1}, "r²SCAN": {"overlap_of_the_atoms'_spins": 0.92, "shells_with_the_same_sign_of_a": "8 of 8", "same_strongest_shell": true, "mean_change_in_the_largest_principal_value_percent": 14}, "PBEsol": {"overlap_of_the_atoms'_spins": 0.79, "shells_with_the_same_sign_of_a": "8 of 8", "same_strongest_shell": true, "mean_change_in_the_largest_principal_value_percent": 27}}, "host_crystal": {"space_group": "P6_3mc", "primitive_cell_Å": ["3.1071 0.0000 0.0000", "-1.5536 2.6908 0.0000", "0.0000 0.0000 4.9789"], "supercell_matrix": [[-4, 0, 0], [1, -2, 2], [2, 5, 0]], "nearest_image_Å": 12.4}, "run_times": ["a rough start in PBEsol or PBEsol+U, an HSE06 relaxation, and the couplings in HSE06 and then in the three other methods, and in PBEsol on a mesh, in VASP (160 atoms): 3,374 s on 16 vCPUs (Intel Xeon)."]}